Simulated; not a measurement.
{"formula": "Ba2SrI6", "space_group": "P-62m", "property": "band gap", "method": {"name": "HSE06, without phonons or spin–orbit coupling, but for the values that name the coupling", "program": "dft", "known_error": "In our tests on 150 semiconductors to which it gave 1 to 4 eV, HSE06 missed the measured gap by 0.3 eV on average, and was up to about 1 eV too narrow in ionic ones."}, "notes": ["The change that spin–orbit coupling makes to the gap is from HSE06 made self-consistent with it.", "In our tests on 16 gaps under 4 eV, HSE06 with the coupling was 0.2 eV narrower than measured on average, and it can be 1 eV narrower in an ionic crystal."], "structure": {"cell": {"a": 9.13, "c": 4.961}, "sites": [["Ba", "2c", "1/3", "2/3", 0], ["Sr", "1b", 0, 0, 0.5], ["I", "3f", 0.2505, 0, 0], ["I", "3g", 0.5934, 0, 0.5]], "relaxed_in": "r²SCAN+rVV10", "starting_structure": "a calculated one from the Materials Project"}, "values": {"band_gap_eV": 3.7, "gap_type": "direct", "valence_top_at": "Γ", "conduction_bottom_at": "Γ", "least_direct_gap_eV": 3.7, "band_gap_with_spin_orbit_eV": 3.34, "least_direct_gap_with_spin_orbit_eV": 3.34}, "ground_state": {"method": "r²SCAN+rVV10", "program": "dft", "energy_above_hull_meV_per_atom": 0, "band_gap_eV": 3.18, "band_gap_with_spin_orbit_eV": 2.85, "magnetic_order": "none"}, "run_times": {"this_property": ["HSE06 single point with band energies (9 atoms, 16 k-points, bands at 2 k-points): 13 s on 16 vCPUs (AMD EPYC).", "HSE06 single point (9 atoms, 16 k-points): 9 s on 16 vCPUs (AMD EPYC).", "HSE06+SOC single point (9 atoms, 16 k-points): 51 s on 16 vCPUs (Intel Xeon 6975P-C).", "Together these used 19 vCPU-minutes."]}}